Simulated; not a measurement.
{"formula": "CaY2PuN4", "space_group": "P2/m", "property": "band gap", "method": {"name": "HSE06, without phonons or spin–orbit coupling", "program": "dft", "known_error": "We have no test on such magnets, and in our tests on four magnetic dioxides of actinides HSE06 missed the measured gap by 0.3 eV on average."}, "notes": ["HSE06 with spin–orbit coupling isn't set up here for magnets.", "Spin–orbit coupling, which is left out, splits a partly filled f shell, and may change this gap markedly.", "The remaining notes are on the crystal's structure and ground state.", "A partly filled 5f shell has several states in r²SCAN, and a calculation can end in one that is up to 0.1 eV per atom above the lowest, with another gap and another ranking of the magnetic orders. In our tests, r²SCAN's volumes for metals with moments on plutonium ran from 6% too small to 10% too large.", "The ground state's moments on plutonium are the spins alone, without the orbital moments that spin–orbit coupling brings. The real moments on plutonium, and their order, may be quite different, and in many such metals they vanish.", "DFT can miss strong correlation in the 5f bands of plutonium, so the real states at the Fermi level may be quite different.", "r²SCAN can give a metal moments that are too large, or that the real one lacks, and can choose the wrong order."], "caution": "The crystal's structure or ground state is in some doubt; see the notes after the results.", "structure": {"cell": {"a": 5.98, "b": 3.492, "c": 5.974, "beta": 108.32}, "sites": [["Ca", "1a", 0, 0, 0], ["Y", "1e", 0.5, 0.5, 0], ["Y", "1g", 0.5, 0, 0.5], ["Pu", "1f", 0, 0.5, 0.5], ["N", "2m", 0.2561, 0, 0.7472], ["N", "2n", 0.2477, 0.5, 0.274]], "relaxed_in": "r²SCAN", "starting_structure": "a calculated one from the Alexandria database"}, "values": {"band_gap_eV": 0.57, "gap_type": "direct", "valence_top_at": "Γ", "conduction_bottom_at": "Γ", "least_direct_gap_eV": 0.57, "band_gap_with_spin_orbit_eV": null}, "ground_state": {"method": "r²SCAN", "program": "dft", "energy_above_hull_meV_per_atom": 36, "band_gap_eV": 0.0, "band_gap_with_spin_orbit_eV": 0.0, "magnetic_order": "ferromagnetic", "kind_of_order_is_decided_in_this_method": false}, "notes_on_the_results": {"notes": ["Both edges belong to the majority spin.", "The structure was relaxed as a metal's, since r²SCAN leaves it no gap.", "The remaining notes are on the crystal's structure and ground state.", "The magnetic order is undecided, since the lowest states are too close to rank with confidence.", "The ground state's bands, in r²SCAN, touch or overlap only slightly, and that functional can close a real gap."]}, "run_times": {"this_property": ["HSE06 single point with band energies, 3 runs (8 atoms, 128 k-points, spin-polarised): from 6.3 min (bands at 4 k-points) to 7.7 min (bands at 5 k-points) on 16 vCPUs (Intel Xeon), summing to 21 min.", "PBEsol+U single point, 2 runs (8 atoms, 30 k-points, spin-polarised): 6 to 7 s each on 4 vCPUs (Intel Xeon).", "PBEsol+U search for the lowest filling of the orbitals (8 atoms, 30 k-points, spin-polarised, light settings): 25 s on 4 vCPUs (Intel Xeon).", "Together these used 5.7 vCPU-hours."]}}